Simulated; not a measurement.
{"formula": "Sc2MgAu2", "space_group": "P4/mbm", "property": "orbital make-up of the electronic states", "method": {"name": "r²SCAN, with Löwdin's projections of the states", "program": "our DFT code", "known_error": "In our tests on 61 crystals, our DFT code and VASP agreed within 0.05 eV on a centre and 1 point on a share nine times in ten, but another choice of orbitals often changes a share by 10 to 60% of itself, and typically moves a centre by 0.1 eV, or by 0.3 for an early metal's d and 0.7 for a metal's p."}, "notes": ["Our DFT code projects the states on free atoms' orbitals, made orthogonal by Löwdin's method, and our own script averages over energy, so counts and shares are approximate.", "A shell's centre is the mean energy of the middle 80% of its filled states, over all its element's atoms, and its marks are the means around their 10% and 90% points. Its count includes its share of the bonds, so a formally empty shell has one too.", "Energies are from the Fermi level, and states are counted down to −12 eV, or −17 for Sc 3d. A shell may have gaps between its marks, so its centre is a mean and needn't be a level. Weight in a distant band can pull a mark far out, and the centre too.", "Densities of states are of both spins, and are converged to about 5%, except beside narrow peaks and in dips. Those at the Fermi level are averaged over about 0.1 eV, so beside a steep edge they take in its tail.", "The rest of the states lies in shells that aren't named, such as most elements' outer s, or in no orbital, as between the atoms. Most metals' empty p shells aren't projected on, so their neighbours' counts and shares take in part of that weight.", "The d shell of Sc is wide enough to take in part of the neighbours' states, so its weight in the filled states and at the Fermi level can be too high.", "These states are calculated without spin–orbit coupling, which would split Au 5d."], "structure": {"cell": {"a": 7.676, "c": 3.457}, "sites": [["Sc", "4g", 0.1608, 0.6608, 0], ["Mg", "2b", 0, 0, 0.5], ["Au", "4h", 0.3632, 0.8632, 0.5]], "relaxed_in": "r²SCAN", "starting_structure": "a calculated one from the Open Quantum Materials Database"}, "values": {"filled_shells": {"Sc 3d": {"electrons_per_atom": 1.9, "centre_eV": -2.09, "lower_mark_eV": -5.7, "upper_mark_eV": -0.2}, "Au 5d": {"electrons_per_atom": 9.6, "centre_eV": -5.27, "lower_mark_eV": -6.0, "upper_mark_eV": -4.4}}, "states_at_the_fermi_level_per_eV_per_atom": 0.8, "mean_states_per_eV_per_atom_in_ranges_from_the_fermi_level": {"−1.5 to 0 eV": 0.53, "−0.3 to 0 eV": 0.73, "0 to 0.3 eV": 0.7, "0 to 1.5 eV": 0.72}, "shares_at_the_fermi_level_percent": {"Sc 3d": 61, "Au 5d": 3, "the rest": 35}, "states_at_the_fermi_level_per_eV_per_atom_of_its_element": {"Sc 3d": 1.23, "Au 5d": 0.068}}, "ground_state": {"method": "r²SCAN", "program": "our DFT code", "energy_above_hull_meV_per_atom": 0, "magnetic_order": "none"}, "notes_on_the_results": {"notes": ["Within 1.5 eV of the Fermi level the density of states, per eV and atom and averaged over about 0.1 eV, is highest (1.33) at +1.20 eV. It stays above half of that from +0.73 to +1.38 eV. Within 1.5 eV of the Fermi level it is lowest (0.22) at the lower end of that range."]}, "run_times": {"this_property": ["Our DFT code, r²SCAN single point with density of states (10 atoms, 250 k-points, 1,539-point k-mesh for the density of states): 11 s on 16 vCPUs (AMD EPYC)."]}}